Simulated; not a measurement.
{"formula": "W", "space_group": "Pm-3n", "property": "surface energy and work function", "of": {"face": "(1 0 0)", "terminations": ["3 W, with W at 1.26 Å beneath it as cut", "W, with 3 W at 1.26 Å beneath it as cut"]}, "method": {"name": "r²SCAN on a slab", "program": "dft", "known_error": "In our r²SCAN tests, work functions were 0.2 eV too low on average and up to 0.7 (37 faces of 16 crystals), and five elements' mean surface energies within 21% of measurement; compounds' are untested."}, "notes": ["The surface stress is rough: in our test on one face of a metal, it went from 0.8 to 1.9 N/m with the mesh and the thickness.", "The cut breaks 58.7 W–W (2.53 to 3.10 Å) bonds per nm², for the two new faces together.", "The slab's two sides differ, so its energy and stress are their means, and any pair of numbers is in the order of the terminations.", "The slab is bare and stoichiometric. A learned potential (PET-OMat) chose its cut and starting positions, from which r²SCAN relaxed it, with its middle held. A reconstruction may have been missed, and no other thickness was tried.", "The values leave out spin–orbit coupling.", "The remaining notes are on the crystal's structure and ground state.", "A real form can lie above another if it is made at high pressure or temperature. DFT can also misrank two forms, as r²SCAN puts rutile above anatase, and hcp Co above bcc."], "values": {"mean_surface_energy_J_per_m2": 3.61, "work_function_eV": [4.96, 4.27], "mean_tensile_surface_stress_averaged_over_directions_N_per_m": 3.9, "outer_atoms_move_out_from_slab_middle_A": [{"W": {"least": -0.21, "greatest": -0.09}}, {"W": -0.14}]}, "measured": ["Measured on W (Im-3m): mean surface energy 2.9 J/m² (crystal-vapor).", "Measured on W (bcc, Im-3m): mean surface energy 2.8 J/m².", "Measured on W (Im-3m): mean surface energy 2.8 J/m² (crystal-vapor).", "Measured on W (Im-3m): work function 4.5 eV ((100) face).", "Measured on W (Im-3m): work function 4.52 eV (single crystal, (100) face, from Richardson plot, thermionic emission).", "Measured on W (Im-3m): work function 4.6 eV (single crystal, (100) face, field emission)."], "structure": {"cell": {"a": 5.054}, "sites": [["W", "2a", 0, 0, 0], ["W", "6c", 0.25, 0, 0.5]], "relaxed_in": "r²SCAN", "starting_structure": "a calculated one from the Open Quantum Materials Database", "slab": {"atoms": 24, "thickness_A": 15.2, "surface_cell": {"a": 5.05, "b": 5.05, "gamma": 90.0}}}, "ground_state": {"method": "r²SCAN", "program": "dft", "energy_above_hull_meV_per_atom": 111, "magnetic_order": "none"}, "notes_on_the_results": {"notes": ["Another cut of this face gives 3.65 J/m².", "The remaining notes are on the crystal's structure and ground state.", "The crystal lies 111 meV per atom above another structure of this formula, a measured one (COD 9006486) in space group Im-3m."]}, "run_times": {"this_property": ["The learned potential PET-OMat, first guess at the structure, which DFT may not use (8 atoms): 8 s on 4 vCPUs (AMD EPYC).", "The learned potential PET-OMat, screening and relaxations of candidate slabs, 3 runs (at most 112 atoms): from 33 s (1 face) to 1.8 min (8 faces) on 16 vCPUs (Intel Xeon), summing to 3.1 min.", "r²SCAN relaxation in a fixed cell, 6 runs (cell with vacuum): from 4.2 min (24 atoms, 64 k-points, 5 steps) to 26 min (64 atoms, 18 k-points, 7 steps) on 16 vCPUs (AMD EPYC), summing to 64 min.", "r²SCAN single point, 9 runs: from 27 s (16 atoms, 832 k-points) to 3.6 min (64 atoms, 40 k-points, cell with vacuum) on 16 vCPUs, summing to 14 min.", "r²SCAN single point, 3 runs (8 atoms): from 14 s (1,573 k-points) to 54 s (1,672 k-points) on 4 vCPUs (AMD EPYC), summing to 1.8 min.", "Together these used 22 vCPU-hours.", "These runs were for 6 cuts of its faces together."]}}